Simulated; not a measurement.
{"formula": "NiIrPt", "space_group": "P4mm", "property": "Mössbauer parameters", "of": {"nucleus": "193Ir"}, "method": {"name": "r²SCAN", "program": "dft", "known_error": "These runs use the DFT code's usual PAW data, as the ground state did."}, "notes": ["The hyperfine field rests on the calculated magnetic order, leaves out its orbital and dipolar parts, which can be as large, and isn't given as a value. It has hardly been tested at this nucleus, and may be several times off.", "Spin–orbit coupling is left out, which can move the gradients at and beside Ir and Pt. In our tests it moved some heavy elements' by next to nothing, and Bi's in Bi₂Se₃ by over half.", "The gradients are those of the magnetic state, whose order, uneven filling of the orbitals or slight distortion can give a site a gradient or an asymmetry that the structure's symmetry forbids.", "The line was fitted to shifts from −2.26 to +0.26 mm/s, so one outside that range may be further off.", "The remaining notes are on the crystal's structure and ground state.", "r²SCAN can give a metal moments that are too large, or that the real one lacks, and can choose the wrong order."], "caution": "Some of these results are doubtful; see the notes after them.", "values": {"sites": {"Ir1": {"isomer_shift_mm_per_s": -0.09, "quadrupole_splitting_mm_per_s": -0.11, "Vzz_1e21_V_per_m2": -0.71, "asymmetry": 0, "Vzz_axis": "along c", "contact_hyperfine_field_T": null}, "Ir2": {"isomer_shift_mm_per_s": 0.35, "quadrupole_splitting_mm_per_s": 0.24, "Vzz_1e21_V_per_m2": 1.55, "asymmetry": 0, "Vzz_axis": "along c", "contact_hyperfine_field_T": null}}, "mean_isomer_shift_mm_per_s": 0.13}, "structure": {"cell": {"a": 2.713, "c": 10.982}, "sites": [["Ni", "1a", 0, 0, 0], ["Ni", "1a", 0, 0, 0.3258], ["Ir", "1a", 0, 0, 0.6536], ["Ir", "1b", 0.5, 0.5, 0.4843], ["Pt", "1b", 0.5, 0.5, 0.1621], ["Pt", "1b", 0.5, 0.5, 0.8375]], "relaxed_in": "r²SCAN", "starting_structure": "a calculated one from the Alexandria database"}, "ground_state": {"method": "r²SCAN", "program": "dft", "energy_above_hull_meV_per_atom": 46, "magnetic_order": "antiferromagnetic", "kind_of_order_is_decided_in_this_method": false}, "notes_on_the_results": {"notes": ["The parameters are for atoms at rest. Velocities are for the γ ray of 73 keV. The splitting has the sign of eQVzz, for the ground level's tabulated quadrupole moment Q of +751 mb (Stone, IAEA, INDC(NDS)-0833, 2021). A site's number counts its element's sites in the structure's order.", "At Ir1, a coarser mesh of k-points changes the quadrupole splitting by 0.02 mm/s.", "At Ir1 the calculation gives a contact hyperfine field of size 16.0 T.", "At Ir2, a coarser mesh of k-points changes the quadrupole splitting by 0.02 mm/s.", "At Ir2 the calculation gives a contact hyperfine field of zero.", "By Löwdin's projections in the DFT code, Ir1's d orbitals hold 7.89 electrons, and dxy + dx²−y² − (dxz + dyz)/2 − dz² is −0.03, with z along the axis of Vzz; Ir2's d orbitals hold 7.89 electrons, and dxy + dx²−y² − (dxz + dyz)/2 − dz² is −0.04, with z along the axis of Vzz. These counts move charge from anions to cations, so they compare only between sites with like neighbours, and to about 0.03 electron. A positive imbalance makes Vzz more positive, but uneven p orbitals, which aren't counted, often outweigh it.", "The isomer shift is against Ir metal, from the density at the nucleus by a straight line that is fitted to the measured shifts of 7 sites. So few sites make the known error itself unsure, and five of them are complex ions, which we calculated in salts of our own choice."]}, "run_times": {"this_property": ["r²SCAN single point with electric field gradients (12 atoms, 1,152 k-points, spin-polarised): 2.4 min on 16 vCPUs (Intel Xeon).", "r²SCAN single point with electric field gradients on a coarser k-mesh as a check (12 atoms, 675 k-points, spin-polarised): 5.2 min on 4 vCPUs (Intel Xeon).", "r²SCAN single point (12 atoms, 675 k-points, spin-polarised): 48 s on 16 vCPUs (AMD EPYC).", "Together these used 71 vCPU-minutes."]}}